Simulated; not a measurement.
{"material": "ZrO2 with Sn on 3.12% of the cation sites and uncompensated vacancies on 1.56% of the O sites, stress-free", "series": ["ZrO2 with 1 Sn on cation sites and n uncompensated anion vacancies, in a cell of 32 formula units, stress-free: the number n changes", "ZrO2 with 1 X on cation sites and 1 uncompensated anion vacancy, in a cell of 32 formula units, stress-free: the element X changes", "ZrO2 with n Sn on cation sites and 1 uncompensated anion vacancy, in a cell of 32 formula units, stress-free: the number n changes"], "method": "Plane-wave PAW DFT in our DFT code, with static nuclei, in a neutral periodic cell of 32 formula units, Zr31SnO63. Structures were searched with the learned potential PET-MAD, which also proposed the steps, and relaxed on r²SCAN+rVV10's forces at the k-point (¼, ¼, ¼). Values in r²SCAN, PBEsol and LDA are each relaxed again in that functional, on its own lattice, and HSE06's are single points on the r²SCAN+rVV10 structures. Energies, gaps and charges are taken on four k-points that include Γ, after a search for lower electronic states, which also tries spin in the main method, and in the others if the gap is narrow. A gap is between the last filled and the first empty level there, a defect's included. The smooth cutoff is centred at 570 eV, or 510 eV in HSE06. The cell's edges are free and its angles held. The polar phase's long axis is a, its polar and spacer layers alternate along b, and its polar axis is c. Space groups are those of the pure oxides. The starting state was tested for a plateau by relaxing its atoms further, towards 0.001 eV/Å, and then its cell if they moved, and any fall of over 0.5 meV per formula unit was kept. The reversed states and any minimum on a route weren't tested so. The cations are in one fixed quasi-random arrangement. Coordinations are Hoppe's effective ones, with their weighted bond lengths. The dopants' and vacancies' sites aren't searched again in the reversed state, so it can differ in energy. Uniform reversal is a climbing elastic band on which the rows of anions along c are held in step, as is the ions' net shift along a and b. The atoms are otherwise free. A barrier is its top over the starting state. That top wasn't tested for a second unstable direction, so a lower way may lie beside it. The polarisation is half the charge that a reversal moves along c, by Berry phases. Those phases, and the images' and the reversed state's energies, are at (¼, ¼, ¼). The steepest slope is the field along c at which the band's own path would run downhill throughout. Nothing is relaxed in a field, so it only estimates the intrinsic coercive field. Real films switch by nuclei and moving walls, at lower fields. The free path holds no atoms, and its barrier depends on the cell's size. It was searched with PET-MAD, on which its way between the saddles rests. The other methods have only the saddle that is highest in the main one.", "known_errors": ["The checks against measurements give mean differences, for r²SCAN+rVV10 unless another method is named. Our marks were set beforehand. A value's is in brackets, and changes between compositions or stresses have to be within 50% of their size, with 80% going the right way.", "The polarisation by the tetragonal route, against spontaneous ones inferred from Y-doped HfO2 films: 12% off on 3 values (mark 20%). This met our marks.", "That polarisation, against √3 times the remanent one of (111) HfO2 films with Ce, Y or Zr: 2.1 times as large on 5 values (mark 20%); the changes are 46% off; 2 of 2 go the right way. This missed our marks. A remanent value counts only the part of a film that is polar and switches.", "The steepest slope of a uniform reversal's energy against its polarisation, on the route where it's least, against the coercive fields along c of (111) HfO2 films with Ce, Y or Zr: 7.7 times as large on 5 values (mark 50%). This missed our marks. Films switch by nuclei and moving walls.", "Barriers have no measured values. Other dopants weren't checked, nor the effects of vacancies or strain.", "VASP's r²SCAN+rVV10 differs by 4% on 22 barriers (of 74 meV per formula unit on average).", "In undoped crystals, on 24 barriers (of 106 meV per formula unit on average), the differences from the RPA are 5% for r²SCAN+rVV10, 7% for r²SCAN, 5% for PBEsol, 9% for LDA and 12% for HSE06.", "The free path is searched twice, the second time harder, and the lower sound one is kept. ", "Our DFT code warns that the Berry phases' mesh is coarse, but 2×2×4 k-points changed 15 polarisations by 0.3% at most.", "Another quasi-random arrangement of the dopants changed 48 uniform barriers by 11% on average, and 37 meV per formula unit at most."], "starting_state": {"r²SCAN+rVV10": {"a_b_c_A": [5.282, 5.052, 5.092], "volume_per_cation_site_A3": 33.97, "by_element": {"Sn": {"coordination": 5.4, "bond_A": 2.285, "bader_charge_e": 1.47}, "Zr": {"coordination": 6.7, "bond_A": 2.143, "bader_charge_e": 2.69}, "O": {"coordination": 3.4, "bond_A": 2.144, "bader_charge_e": -1.34}}, "mean_anion_shifts_from_fluorite_A": {"tetragonal_along_a": 0.358, "polar_along_c": 0.281, "antipolar_along_c": 0.281}}, "gap_eV": {"r²SCAN+rVV10": 2.91, "HSE06": 3.58}}, "uniform_reversal": {"by the tetragonal structure": {"motion": "The threefold oxygens go back through their fluorite sites, and the same layers end polar.", "barrier_meV_per_formula_unit": {"r²SCAN+rVV10": 40.0, "r²SCAN": 38.1, "PBEsol": 39.4, "LDA": 38.2, "HSE06": 37.5}, "polarisation_uC_per_cm2": {"r²SCAN+rVV10": 48.6, "r²SCAN": 46.2, "PBEsol": 49.4, "LDA": 51.5}, "steepest_slope_as_a_field_there_and_back_MV_per_cm": {"r²SCAN+rVV10": [8.6, 4.5], "r²SCAN": [8.1, 4.1], "PBEsol": [8.6, 4.8], "LDA": [8.6, 6.8]}, "reversed_state's_energy_meV_per_formula_unit": {"r²SCAN+rVV10": 28.4, "r²SCAN": 27.1, "PBEsol": 26.9, "LDA": 27.7}, "r²SCAN+rVV10": {"tetragonal_minimum": "yes", "anions'_mean_travel_against_the_cations_A": 0.521, "effective_charge_of_an_anion_over_that_travel_e": -2.01, "images": {"charge_switched_uC_per_cm2": [0.0, 6.6, 13.1, 19.8, 26.6, 36.7, 48.3, 60.3, 69.5, 77.9, 84.3, 90.7, 97.2], "energy_meV_per_formula_unit": [0.0, 5.1, 16.3, 26.6, 29.9, 24.0, 17.9, 24.6, 35.3, 40.1, 37.7, 31.8, 28.4], "largest_force_left_eV_per_A": 0.07}}, "top": {"r²SCAN+rVV10": {"a_b_c_A": [5.259, 5.089, 5.095], "volume_per_cation_site_A3": 34.09, "by_element": {"Sn": {"coordination": 4.5, "bond_A": 2.203, "bader_charge_e": 1.45}, "Zr": {"coordination": 6.3, "bond_A": 2.134, "bader_charge_e": 2.69}, "O": {"coordination": 3.2, "bond_A": 2.136, "bader_charge_e": -1.35}}, "mean_anion_shifts_from_fluorite_A": {"tetragonal_along_a": 0.322, "polar_along_c": -0.132, "antipolar_along_c": -0.113}}, "gap_eV": {"r²SCAN+rVV10": 3.07, "HSE06": 3.81}}}, "with the layers changing roles": {"motion": "The spacer layers turn polar as the polar ones turn into spacers. Halfway is the Pbcn structure, or the tetragonal one where the antipolar shift vanishes.", "barrier_meV_per_formula_unit": {"r²SCAN+rVV10": 47.9, "r²SCAN": 45.4, "PBEsol": 46.6, "LDA": 45.7, "HSE06": 44.9}, "polarisation_uC_per_cm2": {"r²SCAN+rVV10": 51.0, "r²SCAN": 48.5, "PBEsol": 51.7, "LDA": 54.0}, "steepest_slope_as_a_field_there_and_back_MV_per_cm": {"r²SCAN+rVV10": [8.8, 7.8], "r²SCAN": [9.1, 7.4], "PBEsol": [9.6, 7.6], "LDA": [9.4, 7.3]}, "reversed_state's_energy_meV_per_formula_unit": {"r²SCAN+rVV10": 20.8, "r²SCAN": 20.1, "PBEsol": 20.5, "LDA": 21.7}, "antipolar_shift_near_halfway_A": {"r²SCAN+rVV10": 0.01, "r²SCAN": 0.01, "PBEsol": 0.01, "LDA": 0.01}, "r²SCAN+rVV10": {"anions'_mean_travel_against_the_cations_A": 0.555, "effective_charge_of_an_anion_over_that_travel_e": -1.98, "images": {"charge_switched_uC_per_cm2": [0.0, 4.3, 9.7, 16.0, 21.8, 28.5, 36.2, 48.0, 61.6, 69.8, 76.6, 83.3, 89.8, 95.9, 101.9], "energy_meV_per_formula_unit": [0.0, 2.3, 10.5, 22.3, 31.6, 35.3, 32.9, 27.7, 34.9, 44.3, 47.9, 43.9, 34.5, 25.0, 20.8], "largest_force_left_eV_per_A": 0.07}}, "top": {"r²SCAN+rVV10": {"a_b_c_A": [5.259, 5.092, 5.099], "volume_per_cation_site_A3": 34.14, "by_element": {"Sn": {"coordination": 4.9, "bond_A": 2.251, "bader_charge_e": 1.48}, "Zr": {"coordination": 6.2, "bond_A": 2.132, "bader_charge_e": 2.69}, "O": {"coordination": 3.2, "bond_A": 2.134, "bader_charge_e": -1.35}}, "mean_anion_shifts_from_fluorite_A": {"tetragonal_along_a": 0.32, "polar_along_c": -0.128, "antipolar_along_c": 0.118}}, "gap_eV": {"r²SCAN+rVV10": 3.02, "HSE06": 3.7}}}, "across the cation planes": {"motion": "The threefold oxygens go on through a plane of cations, by the Pbcm structure. That moves charge the opposite way to the other two routes.", "barrier_meV_per_formula_unit": {"r²SCAN+rVV10": 121.0, "r²SCAN": 134.0, "PBEsol": 126.0, "LDA": 121.7, "HSE06": 154.3}, "polarisation_uC_per_cm2": {"r²SCAN+rVV10": 66.0, "r²SCAN": 67.7, "PBEsol": 65.8, "LDA": 65.6}, "steepest_slope_as_a_field_there_and_back_MV_per_cm": {"r²SCAN+rVV10": [12.6, 12.5], "r²SCAN": [13.5, 13.5], "PBEsol": [13.4, 13.3], "LDA": [13.2, 13.1]}, "reversed_state's_energy_meV_per_formula_unit": {"r²SCAN+rVV10": -0.1, "r²SCAN": 0.0, "PBEsol": -0.1, "LDA": -0.1}, "r²SCAN+rVV10": {"anions'_mean_travel_against_the_cations_A": 0.691, "effective_charge_of_an_anion_over_that_travel_e": -2.06, "images": {"charge_switched_uC_per_cm2": [0.0, 8.7, 20.2, 34.3, 49.8, 66.0, 82.2, 97.7, 111.8, 123.4, 132.1], "energy_meV_per_formula_unit": [0.0, 8.0, 32.7, 69.7, 105.6, 120.8, 105.5, 69.6, 32.7, 7.9, -0.1], "largest_force_left_eV_per_A": 0.08}}, "top": {"r²SCAN+rVV10": {"a_b_c_A": [5.303, 4.995, 4.999], "volume_per_cation_site_A3": 33.1, "by_element": {"Sn": {"coordination": 5.0, "bond_A": 2.256, "bader_charge_e": 1.47}, "Zr": {"coordination": 6.1, "bond_A": 2.125, "bader_charge_e": 2.67}, "O": {"coordination": 3.1, "bond_A": 2.114, "bader_charge_e": -1.34}}, "mean_anion_shifts_from_fluorite_A": {"tetragonal_along_a": 0.365, "polar_along_c": 0.615, "antipolar_along_c": 0.615}}, "gap_eV": {"r²SCAN+rVV10": 3.12, "HSE06": 3.78}}}}, "easiest_uniform_route": {"r²SCAN+rVV10": "by the tetragonal structure", "r²SCAN": "by the tetragonal structure", "PBEsol": "by the tetragonal structure", "LDA": "by the tetragonal structure", "HSE06": "by the tetragonal structure"}, "lowest_free_path_found": {"search": "PET-MAD relaxed 14 paths, towards 3 reversed states. The one that was kept, by its r²SCAN+rVV10 top, began as the route by the tetragonal structure, taken as a moving front. It has 3 high summits in PET-MAD, of which r²SCAN+rVV10 refined 1.", "barrier_meV_per_formula_unit": {"r²SCAN+rVV10": 34.9, "r²SCAN": 33.8, "PBEsol": 34.3, "LDA": 31.3, "HSE06": 33.1}, "r²SCAN+rVV10": {"barrier_eV_per_cell": 1.12, "barrier_over_the_lowest_uniform_one": 0.87, "rows_of_oxygen_at_the_top": {"under a fifth of the way": 0, "on their way": 5, "over four fifths of the way": 3}}, "top": {"r²SCAN+rVV10": {"a_b_c_A": [5.249, 5.089, 5.097], "volume_per_cation_site_A3": 34.04, "by_element": {"Sn": {"coordination": 4.1, "bond_A": 2.187, "bader_charge_e": 1.44}, "Zr": {"coordination": 6.4, "bond_A": 2.137, "bader_charge_e": 2.69}, "O": {"coordination": 3.2, "bond_A": 2.139, "bader_charge_e": -1.35}}, "mean_anion_shifts_from_fluorite_A": {"tetragonal_along_a": 0.316, "polar_along_c": -0.122, "antipolar_along_c": -0.103}}, "gap_eV": {"r²SCAN+rVV10": 3.23, "HSE06": 3.98}}}, "changes": {"from": "ZrO2 with Sn on 3.12% of the cation sites, stress-free", "the barrier to uniform reversal by the tetragonal structure, in meV per formula unit": {"r²SCAN+rVV10": -0.9, "r²SCAN": -1.8, "PBEsol": 0.2, "LDA": 1.1, "HSE06": -1.9, "methods_agree_on_the_sign": "too close to tell"}, "the barrier to uniform reversal with the layers changing roles, in meV per formula unit": "Not compared, as the two cases' bands pass by different structures halfway.", "the barrier to uniform reversal across the cation planes, in meV per formula unit": {"r²SCAN+rVV10": -8.4, "r²SCAN": -9.0, "PBEsol": -8.9, "LDA": -8.9, "HSE06": -9.8, "methods_agree_on_the_sign": "yes"}, "the barrier on the lowest free path found, in meV per formula unit": {"r²SCAN+rVV10": -3.7, "r²SCAN": -3.1, "PBEsol": -3.9, "LDA": -4.6, "HSE06": -3.3, "methods_agree_on_the_sign": "yes"}, "the polarisation that reverses by the tetragonal structure, in μC/cm²": {"r²SCAN+rVV10": -4.1, "r²SCAN": -4.1, "PBEsol": -4.0, "LDA": -4.2, "methods_agree_on_the_sign": "yes"}, "the polarisation that reverses across the cation planes, in μC/cm²": {"r²SCAN+rVV10": -1.4, "r²SCAN": -1.5, "PBEsol": -1.4, "LDA": -1.2, "methods_agree_on_the_sign": "yes"}}, "r²SCAN+rVV10_structure_at_the_top_by_the_tetragonal_structure": {"cell_A": [[10.518, 0.0, 0.0], [0.0, 10.178, 0.0], [0.0, 0.0, 10.191]], "fractional_positions": {"Sn": "0.9750 0.9775 0.9993", "Zr": "0.9938 0.0068 0.5294; 0.0061 0.2387 0.2682; 0.0095 0.2449 0.7818; 0.9938 0.5051 0.0281; 0.9939 0.5000 0.5207; 0.0039 0.7542 0.2730; 0.0157 0.7399 0.7705; 0.2571 0.0064 0.2760; 0.2615 0.0081 0.7813; 0.2423 0.2471 0.0300; 0.2381 0.2487 0.5289; 0.2547 0.5071 0.2793; 0.2613 0.5076 0.7823; 0.2422 0.7497 0.0301; 0.2420 0.7516 0.5265; 0.4945 0.0057 0.0299; 0.4891 0.0079 0.5282; 0.5072 0.2474 0.2794; 0.5082 0.2521 0.7781; 0.4901 0.5069 0.0319; 0.4893 0.5068 0.5280; 0.5087 0.7455 0.2833; 0.5136 0.7484 0.7791; 0.7588 0.0014 0.2772; 0.7483 0.0128 0.7692; 0.7403 0.2444 0.0257; 0.7435 0.2508 0.5230; 0.7615 0.5023 0.2793; 0.7628 0.5089 0.7779; 0.7375 0.7401 0.0341; 0.7479 0.7497 0.5296", "O": "0.1548 0.1335 0.1645; 0.1024 0.1188 0.4040; 0.1439 0.1168 0.6546; 0.1054 0.1137 0.9078; 0.0842 0.3631 0.1254; 0.1616 0.3637 0.3789; 0.0793 0.3558 0.6249; 0.1676 0.3562 0.8727; 0.1424 0.6223 0.1519; 0.1030 0.6216 0.4008; 0.1471 0.6206 0.6542; 0.1094 0.6143 0.9017; 0.0892 0.8689 0.1277; 0.1628 0.8618 0.3752; 0.0866 0.8594 0.6240; 0.1704 0.8532 0.8683; 0.3988 0.1381 0.1492; 0.3533 0.1373 0.4006; 0.3937 0.1406 0.6504; 0.3566 0.1397 0.9008; 0.3316 0.3996 0.1244; 0.4142 0.3955 0.3749; 0.3294 0.3989 0.6247; 0.4176 0.3991 0.8749; 0.3930 0.6410 0.1509; 0.3540 0.6368 0.4002; 0.3984 0.6415 0.6503; 0.3589 0.6406 0.9011; 0.3354 0.8989 0.1228; 0.4138 0.8920 0.3788; 0.3348 0.8978 0.6255; 0.4228 0.8979 0.8737; 0.6477 0.1110 0.1472; 0.6037 0.1154 0.3980; 0.6421 0.1239 0.6462; 0.6026 0.1192 0.8975; 0.5806 0.3538 0.1221; 0.6634 0.3584 0.3735; 0.5817 0.3630 0.6247; 0.6683 0.3626 0.8747; 0.6407 0.6096 0.1541; 0.6062 0.6167 0.4044; 0.6490 0.6248 0.6539; 0.6084 0.6189 0.9037; 0.5837 0.8556 0.1288; 0.6636 0.8597 0.3823; 0.5922 0.8716 0.6351; 0.6790 0.8654 0.8846; 0.9003 0.1181 0.1389; 0.8538 0.1361 0.3932; 0.8929 0.1361 0.6446; 0.8479 0.1485 0.8840; 0.8354 0.3839 0.1274; 0.9135 0.3889 0.3742; 0.8291 0.3972 0.6219; 0.9198 0.4032 0.8707; 0.8930 0.6258 0.1511; 0.8538 0.6348 0.3998; 0.9006 0.6314 0.6470; 0.8607 0.6525 0.8960; 0.8362 0.8679 0.1477; 0.9108 0.8895 0.3885; 0.8451 0.8843 0.6480"}}, "run_times": ["tighter r²SCAN+rVV10 relaxations of the phases in our DFT code, 4 runs (95 atoms): 46 to 166 s each on 8 vCPUs (AMD EPYC, Intel Xeon).", "one route's r²SCAN+rVV10 relaxations and elastic bands in our DFT code, with starts and steps from PET-MAD, 3 runs (95 atoms): 747 to 1,835 s each on 8 vCPUs (AMD EPYC, Intel Xeon).", "a search for paths with PET-MAD, and its r²SCAN+rVV10 saddles in our DFT code, 2 runs (95 atoms): 795 to 964 s each on 16 vCPUs (AMD EPYC).", "r²SCAN+rVV10 single points in our DFT code, with a search for lower electronic states and Bader charges (95 atoms): 1,095 s on 8 vCPUs (AMD EPYC).", "the phases, bands and saddle relaxed again in r²SCAN, in our DFT code, with steps from PET-MAD (95 atoms): 1,515 s on 8 vCPUs (Intel Xeon).", "tighter r²SCAN relaxations of the phases in our DFT code (95 atoms): 197 s on 8 vCPUs (Intel Xeon).", "r²SCAN single points in our DFT code, with a search for lower electronic states (95 atoms): 640 s on 8 vCPUs (Intel Xeon).", "the phases, bands and saddle relaxed again in PBEsol, in our DFT code, with steps from PET-MAD (95 atoms): 979 s on 8 vCPUs (Intel Xeon).", "tighter PBEsol relaxations of the phases in our DFT code (95 atoms): 108 s on 8 vCPUs (AMD EPYC).", "PBEsol single points in our DFT code, with a search for lower electronic states (95 atoms): 133 s on 8 vCPUs (AMD EPYC).", "the phases, bands and saddle relaxed again in LDA, in our DFT code, with steps from PET-MAD (95 atoms): 1,381 s on 8 vCPUs (Intel Xeon).", "tighter LDA relaxations of the phases in our DFT code (95 atoms): 125 s on 8 vCPUs (Intel Xeon).", "LDA single points in our DFT code, with a search for lower electronic states (95 atoms): 119 s on 8 vCPUs (Intel Xeon).", "HSE06 single points in our DFT code, with a search for lower electronic states (95 atoms): 54 s on one H100.", "r²SCAN+rVV10 single points in our DFT code, with a search for lower electronic states and Berry phases (95 atoms): 2,485 s on 8 vCPUs (Intel Xeon).", "r²SCAN single points in our DFT code, with a search for lower electronic states and Berry phases (95 atoms): 1,645 s on 8 vCPUs (Intel Xeon).", "PBEsol single points in our DFT code, with a search for lower electronic states and Berry phases (95 atoms): 355 s on 8 vCPUs (AMD EPYC).", "LDA single points in our DFT code, with a search for lower electronic states and Berry phases (95 atoms): 290 s on 8 vCPUs (AMD EPYC)."]}